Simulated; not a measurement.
{"what": "the Pt 4f, Hf 4f and O 1s XPS lines at a defect", "defect": "H in place of O", "place": "1.7 Å from the electrode's outer plane at interface 1", "stack": "monoclinic HfO₂(010) between Pt(111) electrodes", "series": ["XPS lines: Impurities in place of O at interface 1, in a stack of monoclinic HfO₂(010) between Pt(111) electrodes, by the element", "XPS lines: H in place of O at the interface, for monoclinic HfO₂ between electrodes, by the electrode"], "model": "The clean cell has 248 atoms and an area of 107 Å², with sides of 11.0 and 10.2 Å. It repeats the electrode and the oxide with no vacuum, so it's a shorted capacitor with two interfaces, whose outer planes of metal are 21.2 Å apart. The electrode is 5 atomic planes of fcc Pt(111). It's strained by +2.0% and −2.7% in the plane, to fit the oxide, which has r²SCAN's lattice. The oxide has its exact formula, with no further oxygen for the electrode. From interface 1 to 2, its planes of 8 cations have 8, 16, 16, 16, 16, 16, 16 and 8 O atoms before, between and after them. The learned potential PET-MAD annealed its faces from 2200 K, with springs that kept the electrode whole and the layers from mixing. r²SCAN took the lowest of 3 such stacks, tried 28 local disturbances on it (none of the last round lowered it by over 0.06 eV), and relaxed its atoms and period. It is one model, and a real interface has many structures.", "method": "XPS binding energies by ΔSCF in VASP 6.6.1, with plane waves to 420 eV and PAW potentials, in the meta-GGA r²SCAN, the meta-GGA LAK and the GGA PBEsol, each self-consistent. A binding energy is the total energy with one core electron taken from one atom, less the ground state's, with the atoms held. The valence electrons relax about the hole. The hole is spherical and has no spin, and the other core electrons are frozen, so there are no multiplets, spin–orbit splittings, satellites or widths. The structures were relaxed beforehand in our DFT code's r²SCAN. The runs have the one k-point (¼, ¼, 0), 0.2 eV of Gaussian smearing and no spin. The electron goes to the Fermi level, so the cell stays neutral. The hole's periodic images are removed by this study's own model of a Gaussian charge between grounded plates, with the oxide's calculated optical permittivity. The metal's electrons screen the hole, partly on its own atom, whose gain is counted in the bands within about 1 eV of the Fermi level. Holes are made only in the metal and within about 5.5 Å of it, since in so small a cell a further one and its images can pull the oxide's conduction band down to the Fermi level. The defect has the lowest form that a search found near its site, from starts that were built by rule or proposed by learned potentials. It's named as it was built, and its bonds show what it became. Only a few of the added and near atoms have a hole. Most near ones were picked for a bond to an added atom or for the largest change of their potential in our DFT code, so they aren't typical. The Fermi level sets its charge. Its own images are removed by that model too, with the static permittivity and a charge that is fitted to the far atoms' levels. The PAW files are H, Hf_sv_GW, O and Pt_sv_GW. Where mixing didn't settle, a run went on by direct minimisation, and any error from FEXCP is that first try's.", "known_errors": "Against measurements, this study's HSE06 values (r²SCAN's at metals) were off on average by 0.32 eV (28.4%) in 55 shifts of atoms at interfaces or defects (with the right sign in 50 of the 51 of 0.3 eV or more), 0.33 eV (12.1%) in 16 shifts between layers (with the right sign in 16 of the 16 of 0.3 eV or more) and 0.42 eV (42% of a typical shift of 1 eV) in 38 lines counted from another element's or from a metal's Fermi level. Our marks are 25% with nine right signs in ten for each of the first two groups, and 0.5 eV for the third. By those, the first misses. Without GeO₂'s values, whose miss led us to change Ge's PAW file, the first group was 0.29 eV (26.6%) off, and the first misses. 49 more measured values have no calculated one. A measured peak's assignment to a bonding is itself often inferred, and some were measured on another shell, as Ga's and Ge's 3d. Of the shifts in the first two groups, O's 12 were 0.50 eV (32.1%) off. As a test of the frozen core, HSE06's shifts between gas molecules were set against all-electron ΔSCF in PySCF: Pt 4f was, in one shift, 0.19 eV (4%) too large; Hf 4f was, on average over 3 shifts, 0.29 eV (21%) too large; O 1s was, on average over 15 shifts, 0.02 eV (1%) off. The oxide's binding energies include this model's interface dipole, and are probably too high: against 18 measurements, such stacks' barriers for electrons in our DFT code's HSE06 were 0.8 eV off on average (25%) with oxidised interfaces and 1.3 eV (42%) with stoichiometric ones, mostly too low. In r²SCAN, in two stacks on Ru, a 4 × 4 mesh of k-points lowered the metal's line by 0.12 to 0.13 eV, which can be most of a metal atom's shift, and six of the oxide's by up to 0.06 eV (6% of a shift of 1 eV). In four stacks, twice the area moved eight of the oxide's lines by −0.07 to +0.12 eV. It raised most those whose hole draws part of an electron into the oxide, as happens where the barrier is low. ", "conventions": "A shift is positive where the binding energy is higher, and counts from a layer's mean line in the clean stack: Pt 4f from that of the electrode and Hf 4f and O 1s from that of the monoclinic HfO₂(010). A mean line is that of the layer's regular inner atoms, with their mean initial state and the mean screening of up to three of them. In the oxide they are those 3 to 5.5 Å from the metal, which screens them more than it would a thick film, and so unevenly that this zero is uncertain by a few tenths of an eV. A shift's initial-state part is that of the core's Kohn–Sham level in the ground state, and its final-state part is the rest, which comes from how the hole is screened. Each binding energy is calculated as a difference from the same line in a gas, and put on an absolute scale by the measured O 1s at 539.9 eV in H₂O (as given in Huang, J. Chem. Theory Comput., 20, 7990, 2024). A shift uses no measured value. Bader charges are our DFT code's, in r²SCAN, without the hole. Atoms keep their numbers in the clean stack. A depth counts from the plane that divides two layers, which an interface's own atoms can lie on either side of. Added atoms follow the last. A change is an atom's binding energy with the defect, less its own in the clean stack. Places in Å count from the defect's centre, with z across the layers.", "mean_lines_of_the_clean_stack": [{"line": "Pt 4f", "layer": "electrode", "inner_atoms": 16, "of_which_a_hole_counts_in_the_mean": 1, "shift_eV": "the zero", "standard_deviation_of_their_initial_state_shifts_in_PBEsol_eV": 0.04}, {"line": "Hf 4f", "layer": "monoclinic HfO₂(010)", "inner_atoms": 11, "of_which_a_hole_counts_in_the_mean": 3, "shift_eV": "the zero", "Hf 4f binding energy from the Fermi level, less that of gaseous HfF₄ from the vacuum, eV": {"r²SCAN": -8.87, "LAK": -8.72, "PBEsol": -8.86}, "standard_deviation_of_their_initial_state_shifts_in_PBEsol_eV": 0.28, "part of the line that is screening by the other layers, in the continuum model, eV": -0.22}, {"line": "O 1s", "layer": "monoclinic HfO₂(010)", "inner_atoms": 32, "of_which_a_hole_counts_in_the_mean": 3, "shift_eV": "the zero", "O 1s binding energy from the Fermi level, eV": {"r²SCAN": 530.21, "LAK": 530.18, "PBEsol": 530.38}, "standard_deviation_of_their_initial_state_shifts_in_PBEsol_eV": 0.23, "part of the line that is screening by the other layers, in the continuum model, eV": -0.31}], "the_same_atoms_in_the_clean_stack": [{"atom": "Pt73", "place": "in the electrode's outer plane at interface 1", "bonds_angstrom": {"O85": 2.136, "Pt70": 2.673, "Pt77": 2.694, "Pt74": 2.724, "Pt59": 2.787, "Pt76": 2.808, "Pt69": 2.814, "Pt58": 2.921, "Pt72": 2.948, "Pt55": 3.026}, "bader_charge": 0.15, "Pt 4f shift, eV": {"r²SCAN": 0.31, "LAK": 0.36, "PBEsol": 0.25}, "parts_of_PBEsol's_shift_eV": {"initial_state": 0.15, "final_state": 0.1}}, {"atom": "Hf93", "place": "2.9 Å into the monoclinic HfO₂(010) from the electrode's outer plane at interface 1", "bonds_angstrom": {"O109": 1.994, "O85": 2.046, "O81": 2.071, "O97": 2.126, "O101": 2.313, "O105": 2.426, "Pt76": 3.132}, "bader_charge": 2.63, "Hf 4f shift, eV": {"r²SCAN": -0.3, "LAK": -0.31, "PBEsol": -0.27}, "parts_of_PBEsol's_shift_eV": {"initial_state": 0.1, "final_state": -0.37}, "Hf 4f binding energy from the Fermi level, less that of gaseous HfF₄ from the vacuum, eV": {"r²SCAN": -9.17, "LAK": -9.03, "PBEsol": -9.13}, "its_gain_of_electrons_with_the_hole_in_r²SCAN": 0.11}, {"atom": "O109", "place": "4.7 Å into the monoclinic HfO₂(010) from the electrode's outer plane at interface 1", "bonds_angstrom": {"Hf93": 1.994, "Hf119": 2.035, "Hf114": 2.14}, "bond_angles_degrees": [107, 107, 140], "bader_charge": -1.31, "O 1s shift, eV": {"r²SCAN": -0.32, "LAK": -0.34, "PBEsol": -0.3}, "parts_of_PBEsol's_shift_eV": {"initial_state": -0.34, "final_state": 0.04}, "O 1s binding energy from the Fermi level, eV": {"r²SCAN": 529.89, "LAK": 529.84, "PBEsol": 530.07}, "its_gain_of_electrons_with_the_hole_in_r²SCAN": 0.0}], "with_the_defect": [{"place": "1.7 Å into the monoclinic HfO₂(010) from the electrode's outer plane at interface 1", "new_bonds_angstrom": {"Pt67–Hf92": 3.29, "Pt73–H249": 1.58, "Hf93–H249": 2.31}, "atoms_with_a_hole": [{"atom": "Pt73", "which": "bonded to the added H", "place": "in the electrode's outer plane at interface 1", "bonds_angstrom": {"H249": 1.58, "Pt77": 2.683, "Pt70": 2.701, "Pt74": 2.736, "Pt76": 2.761, "Pt69": 2.827, "Pt72": 2.862, "Pt59": 2.905, "Pt58": 2.961, "Pt55": 3.081}, "bader_charge": -0.03, "Pt 4f shift, eV": {"r²SCAN": 0.72, "LAK": 0.8, "PBEsol": 0.61}, "parts_of_PBEsol's_shift_eV": {"initial_state": 0.25, "final_state": 0.36}, "change_eV": {"r²SCAN": 0.41, "LAK": 0.44, "PBEsol": 0.36}, "parts_of_PBEsol's_change_eV": {"initial_state": 0.1, "final_state": 0.26}}, {"atom": "Hf93", "which": "bonded to the added H", "place": "3.0 Å into the monoclinic HfO₂(010) from the electrode's outer plane at interface 1", "bonds_angstrom": {"O109": 1.994, "O81": 2.046, "O105": 2.114, "O97": 2.12, "O101": 2.22, "H249": 2.311, "Pt76": 2.995}, "bader_charge": 2.58, "Hf 4f shift, eV": {"r²SCAN": -0.1, "LAK": -0.12, "PBEsol": -0.07}, "parts_of_PBEsol's_shift_eV": {"initial_state": 0.38, "final_state": -0.45}, "Hf 4f binding energy from the Fermi level, less that of gaseous HfF₄ from the vacuum, eV": {"r²SCAN": -8.97, "LAK": -8.84, "PBEsol": -8.93}, "its_gain_of_electrons_with_the_hole_in_r²SCAN": 0.19, "change_eV": {"r²SCAN": 0.2, "LAK": 0.2, "PBEsol": 0.19}, "parts_of_PBEsol's_change_eV": {"initial_state": 0.28, "final_state": -0.09}}, {"atom": "O109", "which": "2.7 Å from the defect's centre", "place": "4.4 Å into the monoclinic HfO₂(010) from the electrode's outer plane at interface 1", "bonds_angstrom": {"Hf93": 1.994, "Hf119": 2.068, "Hf114": 2.156}, "bond_angles_degrees": [104, 107, 148], "bader_charge": -1.32, "O 1s shift, eV": {"r²SCAN": 0.0, "LAK": 0.0, "PBEsol": 0.0}, "parts_of_PBEsol's_shift_eV": {"initial_state": 0.02, "final_state": -0.02}, "O 1s binding energy from the Fermi level, eV": {"r²SCAN": 530.22, "LAK": 530.18, "PBEsol": 530.38}, "its_gain_of_electrons_with_the_hole_in_r²SCAN": 0.0, "change_eV": {"r²SCAN": 0.33, "LAK": 0.34, "PBEsol": 0.3}, "parts_of_PBEsol's_change_eV": {"initial_state": 0.36, "final_state": -0.06}}], "near_atoms_angstrom": {"H249": [0.0, 0.0, 0.0], "Pt73": [0.1, -0.32, -1.54], "Hf93": [0.18, -1.92, 1.27], "O109": [-0.07, -0.54, 2.68], "O81": [-1.47, -2.32, 0.12], "Pt74": [1.52, 2.01, -1.4], "Pt70": [-1.27, 2.0, -1.77], "O100": [-2.27, 0.65, 1.82], "Hf92": [-1.69, 2.35, 0.83], "Pt77": [2.78, -0.35, -1.63], "O103": [-0.07, 2.35, 2.32], "O97": [2.18, -1.67, 1.9], "Pt69": [-2.69, -0.32, -1.98], "Pt76": [1.23, -2.83, -1.38], "O107": [2.25, 1.29, 2.41], "Hf94": [1.75, 2.88, 1.18], "Pt72": [-1.44, -2.71, -1.85]}, "PBEsol's initial-state changes of the near atoms' lines, with no hole, eV": {"Pt73 4f": 0.1, "Hf93 4f": 0.28, "O109 1s": 0.36, "O81 1s": 0.16, "Pt74 4f": 0.1, "Pt70 4f": 0.03, "O100 1s": 0.26, "Hf92 4f": 0.1, "Pt77 4f": 0.05, "O103 1s": 0.12, "O97 1s": 0.12, "Pt69 4f": 0.0, "Pt76 4f": 0.12, "O107 1s": 0.14, "Hf94 4f": 0.02, "Pt72 4f": 0.02}}], "agreement_of_the_functionals_on_the_changes": {"margin": 0.1, "all methods": {"on_each_atom's_sign": {"agree": 3, "disagree": 0}, "on_each_pair's_order": {"agree": 2, "disagree": 0, "too_close_to_tell": 1}}, "LAK against r²SCAN": {"on_each_atom's_sign": {"agree": 3, "disagree": 0}, "on_each_pair's_order": {"agree": 2, "disagree": 0, "too_close_to_tell": 1}, "mean_difference": 0.0133, "mean_absolute_difference_as_percent_of_the_mean_size": 4.3, "mean_absolute_difference_in_changes_between_atoms_as_percent_of_their_mean_size": 14.3}, "PBEsol against r²SCAN": {"on_each_atom's_sign": {"agree": 3, "disagree": 0}, "on_each_pair's_order": {"agree": 2, "disagree": 0, "too_close_to_tell": 1}, "mean_difference": -0.03, "mean_absolute_difference_as_percent_of_the_mean_size": 9.6, "mean_absolute_difference_in_changes_between_atoms_as_percent_of_their_mean_size": 19.0}}, "median minutes for one hole on 32 CPUs, with each functional starting from the last one's orbitals": {"PBEsol": 24.7, "r²SCAN": 19.2, "LAK": 22.5}, "run_times": ["single points of the ground state in VASP, in PBEsol, then r²SCAN, then LAK, 2 runs (248 atoms): 3,007 to 4,120 s each on 32 vCPUs (AMD EPYC, Intel Xeon).", "single points with a core hole in VASP, in PBEsol, then r²SCAN, then LAK, 13 runs (248 atoms): 2,928 to 5,925 s each on 32 vCPUs (AMD EPYC, Intel Xeon)."]}